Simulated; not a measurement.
{"formula": "Y3Au3Sb4", "space_group": "I-43d", "property": "surface energy and band edges", "of": {"face": "(1 1 0)", "terminations": ["2 Sb, with YAu at 0.88 Å beneath it as cut", "YAu, with Sb at 0.34 Å beneath it as cut"]}, "method": {"name": "r²SCAN on a slab, with HSE06 for the band edges that are marked so", "program": "dft", "known_error": "We haven't tested such a face's values against measurement."}, "notes": ["The surface stress is rough: in our test on one face of a metal, it went from 0.8 to 1.9 N/m with the mesh and the thickness.", "The cut breaks 17.3 Y–Sb (3.39 to 3.47 Å) and 7.2 Au–Sb (2.78 Å) bonds per nm², besides 5.8 Y–Au (3.03 Å) contacts, for the two new faces together.", "The slab's two sides differ, so its energy and stress are their means, and any pair of numbers is in the order of the terminations.", "The slab is bare and stoichiometric. A learned potential (PET-OMat) chose its cut and starting positions, from which r²SCAN relaxed it, with its middle held. A reconstruction may have been missed.", "The values leave out spin–orbit coupling."], "caution": "Some of these results are doubtful; see the notes after them.", "structure": {"cell": {"a": 9.908}, "sites": [["Y", "12a", 0.375, 0, 0.25], ["Au", "12b", 0.875, 0, 0.25], ["Sb", "16c", 0.0867, 0.0867, 0.0867]], "relaxed_in": "r²SCAN", "starting_structure": "a measured one from the Crystallography Open Database", "slab": {"atoms": 60, "thickness_A": 21.0, "surface_cell": {"a": 8.58, "b": 8.58, "gamma": 109.5}}}, "values": {"mean_surface_energy_J_per_m2": 0.97, "ionisation_energy_eV": null, "electron_affinity_eV": null, "mean_tensile_surface_stress_averaged_over_directions_N_per_m": 1.1, "outer_atoms_move_out_from_slab_middle_A": [{"Sb": 0.25}, {"Y": -0.47, "Au": 0.37}]}, "ground_state": {"method": "r²SCAN", "program": "dft", "energy_above_hull_meV_per_atom": 0, "magnetic_order": "none"}, "notes_on_the_results": {"notes": ["Once relaxed, the slab seems to have an electric field inside, which tilts its levels from one face to the other. So its levels are unreliable, and aren't given as values.", "Relaxing forms new Sb–Sb bonds of 2.89 Å.", "It moves Sb atoms by up to 1.4 Å, so the values are of a face that has rearranged, and may no longer end as it was cut.", "The slab has no gap, because its faces have states of their own or charge passes between them. Moments or a larger reconstruction could open a gap and lower the energy.", "Another cut of this face gives 0.97 J/m².", "The remaining notes are on the crystal's structure and ground state.", "Without spin–orbit coupling, a narrow gap in r²SCAN of a compound of Sb, Te, Hg or Tl can be too wide as well as too narrow."]}, "run_times": {"this_property": ["The learned potential PET-OMat, first guess at the structure, which DFT may not use (20 atoms): 9 s on 4 vCPUs (AMD EPYC).", "The learned potential PET-OMat, screening and relaxations of candidate slabs, 3 runs (at most 128 atoms): from 99 s (1 face) to 4.4 min (7 faces) on 16 vCPUs (AMD EPYC), summing to 7.7 min.", "r²SCAN single point, 26 runs: from 31 s (20 atoms, 72 k-points) to 6.2 min (100 atoms, 28 k-points, cell with vacuum) on 16 vCPUs (AMD EPYC), summing to 60 min.", "r²SCAN single point, 3 runs: from 46 s (20 atoms, 63 k-points) to 57 s (40 atoms, 4 k-points, cell with vacuum) on 4 vCPUs (AMD EPYC), summing to 2.7 min.", "r²SCAN relaxation in a fixed cell, 13 runs (cell with vacuum): from 53 s (40 atoms, 9 k-points, 7 steps) to 7.3 min (100 atoms, 15 k-points, 7 steps) on 16 vCPUs (AMD EPYC), summing to 43 min.", "HSE06 single point with band energies (20 atoms, 32 k-points, bands at 1 k-point): 1.8 min on 16 vCPUs (AMD EPYC).", "r²SCAN single point with band energies (20 atoms, 32 k-points, bands at 1 k-point): 14 s on 4 vCPUs (AMD EPYC).", "r²SCAN single point with band energies, 2 runs (cell with vacuum): 2.8 min (60 atoms, 16 k-points, bands at 20 k-points) and 4.2 min (100 atoms, 9 k-points, bands at 14 k-points) on 16 vCPUs (AMD EPYC).", "HSE06 single point, 5 runs (cell with vacuum): from 67 s (40 atoms, 4 k-points) to 9.3 min (60 atoms, 9 k-points) on 16 vCPUs (AMD EPYC), summing to 28 min.", "Together these used 39 vCPU-hours.", "These runs were for 6 cuts of its faces together."]}}